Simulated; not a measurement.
{"film": "amorphous In–Si–Zn oxide (In:Si:Zn = 3:1:2)", "defect": "an oxygen vacancy", "series": "Oxygen vacancies in amorphous In–Si–Zn oxide (In:Si:Zn = 3:1:2), from site to site", "method": "Plane-wave PAW DFT in our DFT code, at the one k-point (¼, ¼, ¼) and at the film's own fixed lattice. r²SCAN found the structures, with the middle of a smooth cutoff at 330 eV in the searches and then at 540 eV. HSE06, DD-PBE0 and HISS are single points at those structures, at 510 eV. DD-PBE0 has 1/ε∞ = 0.282 of exact exchange, by the film's calculated ε∞, and HISS is a double range-separated hybrid. An even number of electrons was relaxed without spin, and then tested for a lower magnetic state in r²SCAN, but in the hybrids only at saddles with a narrow gap. \"HSE06, relaxed\" is no single point, but has each structure converged again in HSE06. At each charge DFT relaxed starting structures about the site, and for a full shell that stayed there a learned potential proposed more. The lowest form at the site was taken, which needn't be the lowest in the cell. Where hops were searched, it then settled, step by step, into any lower minimum that it reaches with its electrons kept, either over less than 0.2 eV or, if that minimum is no hop away, by a way no higher than its lowest hop. Values are for the settled form unless they say otherwise. A vacancy lies at that O site of the perfect film which is left over when all O are matched to those by the least movement, so it can move while trapped electrons stay on some of the same metals. An ionised one often settles at another site, and its main level then includes that move. Annealing, which wasn't done, would let an ionised one find lower sites and the glass close up further about it, and so raise its levels. Where no other start held two electrons, some moved metals or an O by 1 to 3 Å to make room for them, and how fast such a form arises is unknown. A formation energy has the Fermi level at the conduction edge, counts O from ½O₂ and H from ½H₂ at rest, and has Kumagai and Oba's correction for a charge's images. A level (q/q′) is the Fermi level at which those charges tie. Levels are counted from the same method's conduction edge in the perfect cell, with its atoms at rest, so a negative one is in the gap and a positive one in the band. That edge is at Γ, from a 2×2×2 mesh. Electrons that spread over more than a quarter of the atoms are the band's, and give no value. Atoms' shares and charges, lengths and harmonic wavenumbers are r²SCAN's. A free energy adds the ideal gas and three modes for each atom that comes or goes, and no other change in the film's vibrations or edges. To see whether the glass itself had relaxed, each full shell's form was undone, with any missing O put back in the best of up to 25 holes. A form one hop away wasn't, and may include such a gain. It's the end of one of the lowest few hops, and others may end lower. A metal counts as bonded to O and to H within 2.65 and 2.45 Å for In, 2.15 and 1.95 Å for Si and 2.5 and 2.25 Å for Zn. A bond to O is broken or made if it passes that by 0.15 Å on both sides. Coordinates are in Å from the O, the vacant site, the H or the middle of two H.", "film's_making": "The film is modelled by 6 cubic and periodic cells of 145 atoms, with no surface and no hydrogen of their own. They're fully oxidised (In at +3, Si at +4, Zn at +2), so no cation dopes them, and they have no carriers. A learned potential cooled each from a melt, at 30 K/ps from 1,900 to 700 K, at no pressure. Its cations began mixed at random, and cells so small can't show whether they would separate. r²SCAN relaxed the cells to zero pressure, though a cube keeps a shear stress, mostly of 1 to 2 GPa, and aged them: it put a vacancy (neutral, and +2) or a proton at each O, or a hydride beside each metal atom, relaxed, undid that and relaxed again, and kept forms that were over 0.04 eV lower with no O–O or metal–metal bond. A wider search can still find lower ones. A sputtered or ALD film isn't made so, and its structure may differ.", "known_errors": "A random sample of defects was repeated, across some tens of amorphous oxides of In or Sn with various other cations. At the same structures, 34 r²SCAN levels differed in VASP by 0.03 eV, and 70 formation energies by 0.05 (root mean squares; 2 and 4% of the gap). From each method's conduction edge, 136 levels lay on average 0.53 eV higher in r²SCAN than in the RPA with G₀W₀'s edge, and 0.38 higher in HSE06 (20 and 14% of G₀W₀'s gap). DD-PBE0's and HISS's differed from the RPA's by 2 and 4% of it (root mean squares), though their gaps are 19 and 23% wider. None of those was a one-electron level, or that of a hydroxyl's own search. The following tests are of the same methods in amorphous In–Ga–Zn oxides, and not in this film. At 34 sites r²SCAN's search was repeated with twice the effort and another seed. Of their 60 forms, 49 kept their energy within 0.05 eV. Seven came out lower, by up to 0.4 eV (about 30% of r²SCAN's gap), and four higher, by up to 0.75. Forms in five compositions were relaxed again in cells eight times as large, in r²SCAN at the lower cutoff and with no new search. Some bare vacancies then gave their electrons to the band, and fell by 0.4 to 1.5 eV (30% of r²SCAN's gap or more), so the small cell can hold forms that a film wouldn't. They were all three neutral ones whose filled level lay within 0.3 eV of the conduction edge, three of 13 from there to 0.7, and seven of nine at +1 within 0.6, but none of 13 deeper forms. With electrons kept at the defect, 39 levels moved by 0.05 eV (root mean square; 4% of that gap), and 81 formation energies by 0.06, but 20 others, in which more than five atoms move over 0.5 Å, by 0.18 (15%). Where the ionised vacancy barely stays at its site, how far it settles depends on the search. ", "lab_check": "Nothing that this method gives for defects in this film has been checked against measurements. Against six measured amorphous oxides with Sn or Mg, HSE06's gaps were on average 31% too narrow, and HISS's and DD-PBE0's 12 and 15% off (root mean squares). What follows is of the same method in oxides of In, Ga and Zn alone. We found no measured thermodynamic level or formation energy of this defect in an amorphous film, so those and their trends with composition are unchecked. In crystalline ZnO, each method makes the vacancy deep, with no stable +1 charge, as is observed. Its filled level's depth there was 32% (1.0 eV) less than its absorption peak's energy in HSE06, which misses our bar of 0.8 eV, and 9 to 11% less in DD-PBE0 and HISS. With no bar set, 53 neutral vacancies' filled levels in amorphous InGaZnO₄ were compared with the mean optical depths of states in two sorts of transistor, which were put down to vacancies only by comparison with DFT. On average HSE06's were 17 and 31% too shallow, DD-PBE0's 36 and 13% too deep, and HISS's within 15%. HSE06's gap of amorphous InGaZnO₄ is 21% under measured ones, and DD-PBE0's and HISS's are 8 to 9% over.", "cell": {"atoms": "In30 Si10 Zn20 O85", "side_Å": 12.23, "film's_density_g/cm³": 5.81}, "site": "cell 5, site 90 (Si2), an O that was chosen at random, apart from its cell's others", "that_O_in_the_perfect_film": {"its_metals_(and_how_many_O_each_has)": "Si at 1.64 Å (4 O), Si at 1.65 Å (4 O)", "Bader_charge_e": -1.7, "electron's_potential_energy_over_the_mean_at_O_eV": -0.86, "atoms_within_3.5_Å_xyz": "O 0.00 0.00 0.00; Si 1.16 1.09 0.36; Si -0.37 -1.00 -1.26; O 1.86 0.47 1.68; O 1.05 -1.40 -1.89; O -1.15 -2.27 -0.61; O 0.60 2.57 0.15; O -1.38 -0.24 -2.30; O 2.44 0.92 -0.72; In -2.11 0.16 2.03; O -0.65 1.53 2.48; O -2.58 1.54 0.29; O -0.51 -1.77 2.49; In 1.62 -1.62 2.14; In -1.29 3.01 1.16"}, "cell's_gap_eV": {"r²SCAN": 1.31, "HSE06": 2.4, "DD-PBE0": 3.4, "HISS": 3.3, "HSE06, relaxed": 2.47}, "calculated_static_permittivity_in_the_correction": 13.3, "charges": [{"charge": "+2", "starting_structures": "24, of which 12 went to another place or bonding", "has_settled_at_another_O_site": {"its_metals_(and_how_many_O_each_has)": "Zn at 1.94 Å (5 O), In at 2.07 Å (5 O), In at 2.09 Å (6 O)", "Bader_charge_e": -1.28, "electron's_potential_energy_over_the_mean_at_O_eV": 1.04}, "from_the_chosen_site_Å": 4.6, "film's_change": {"furthest_move": "O by 2.37 Å", "move_over_0.5_Å": "6 O and 1 In", "bonds_broken": "6 In–O and 1 Zn–O", "bonds_made": "1 In–O, 2 Si–O and 3 Zn–O"}, "atoms_within_3.5_Å_xyz": "O 0.16 0.71 1.61; Zn -1.64 1.06 0.70; In 0.35 0.35 -2.22; O -1.07 1.56 -1.26; In 0.49 -1.37 1.89; O -0.24 -2.60 0.41; Si 1.14 2.03 1.57; O 1.94 -1.09 -1.76; O -2.91 -0.25 0.12; O -0.92 -1.36 -2.52; O 1.59 2.01 -1.89; In 0.44 -2.75 -1.61; O 0.30 3.14 0.75; O 2.61 1.65 1.01; Zn -2.76 -0.83 -1.74; O 2.56 -1.64 1.61", "formation_energy_eV": {"r²SCAN": 2.0, "HSE06": 2.06, "DD-PBE0": 2.95, "HISS": 3.02, "HSE06, relaxed": 2.18}, "of_which_the_images'_correction_in_r²SCAN_eV": 0.42, "a_lower_form_one_hop_away": {"hop": "the vacancy moves", "barrier_in_r²SCAN_eV": 1.06, "formation_energy_eV": {"r²SCAN": 1.57, "HSE06": 1.69, "DD-PBE0": 2.61, "HISS": 2.77, "HSE06, relaxed": 1.81}}, "formation_energy_at_the_chosen_site,_before_it_settles_eV": {"r²SCAN": 1.99, "HSE06": 2.03, "DD-PBE0": 2.94, "HISS": 3.08, "HSE06, relaxed": 2.13}}, {"charge": "+1", "starting_structures": "5, of which 3 gave electrons to the conduction band", "trapped_electrons": {"of_the_highest_filled_level": "Si with 3 O has 40% (and gains 0.72 e)"}, "film's_change": {"furthest_move": "O by 1.27 Å", "move_over_0.5_Å": "6 O", "bonds_broken": "5 In–O and 1 Zn–O", "bonds_made": "1 In–O, 1 Si–O and 2 Zn–O"}, "trapped_electrons'_Kohn–Sham_level_eV": {"r²SCAN": -0.3, "HSE06": -0.81, "DD-PBE0": -1.72, "HISS": -1.47, "HSE06, relaxed": -0.96}, "formation_energy_eV": {"r²SCAN": 4.83, "HSE06": 4.8, "DD-PBE0": 5.28, "HISS": 5.48, "HSE06, relaxed": 4.85}, "of_which_the_images'_correction_in_r²SCAN_eV": 0.12}, {"charge": "0", "starting_structures": "32, of which 7 gave electrons to the conduction band", "trapped_electrons": {"in_a_bond_or_lone_pair_whose_level_is_mixed_with_r²SCAN's_highest_valence_state,_or_lies_under_it": "Si with 3 O (and gains 1.06 e), Si with 3 O (and gains 0.60 e)", "closest_of_those_metals": "Si–Si at 2.41 Å, against 3.06 in the perfect film"}, "film's_change": {"furthest_move": "Zn by 0.88 Å", "move_over_0.5_Å": "1 Zn and 2 O", "bonds_broken": "1 Zn–O", "bonds_made": "2 Zn–O"}, "atoms_within_3.5_Å_xyz": "Si 1.00 0.91 0.08; Si -0.16 -0.79 -1.18; O 1.50 0.34 1.52; O -0.72 -2.05 -0.33; O 0.46 2.42 -0.01; O -1.30 -0.15 -2.18; O 1.20 -1.26 -1.97; O 2.52 0.89 -0.71; O -2.59 1.51 0.37; O -0.75 1.53 2.56; In -2.21 0.15 2.16; In 1.58 -1.70 2.09; O -0.50 -1.79 2.62; In -1.28 2.99 1.18", "trapped_electrons'_Kohn–Sham_level_eV": {"HSE06": -2.23, "DD-PBE0": -3.2, "HISS": -3.03, "HSE06, relaxed": -2.21}, "formation_energy_eV": {"r²SCAN": 5.44, "HSE06": 5.2, "DD-PBE0": 5.25, "HISS": 5.55, "HSE06, relaxed": 5.19}, "a_lower_form_one_hop_away": {"hop": "the vacancy moves", "barrier_in_r²SCAN_eV": 0.72, "formation_energy_eV": {"r²SCAN": 4.58, "HSE06": 4.31, "DD-PBE0": 4.38, "HISS": 4.71, "HSE06, relaxed": 4.32}}}], "level_(+2/0)_from_the_conduction_edge_eV": {"r²SCAN": 1.72, "HSE06": 1.57, "DD-PBE0": 1.15, "HISS": 1.26, "HSE06, relaxed": 1.5}, "that_level_with_the_lower_forms_one_hop_away_eV": {"r²SCAN": 1.5, "HSE06": 1.31, "DD-PBE0": 0.88, "HISS": 0.97, "HSE06, relaxed": 1.26}, "stable_charge_at_the_conduction_edge,_before_any_hop": {"r²SCAN": "+2", "HSE06": "+2", "DD-PBE0": "+2", "HISS": "+2", "HSE06, relaxed": "+2"}, "those_methods_agree_on_it": true, "levels_with_every_charge_at_the_chosen_site_eV": {"(+2/0)": {"r²SCAN": 1.72, "HSE06": 1.58, "DD-PBE0": 1.16, "HISS": 1.23, "HSE06, relaxed": 1.53}, "(+2/+1)": {"r²SCAN": 2.83, "HSE06": 2.76, "DD-PBE0": 2.34, "HISS": 2.4, "HSE06, relaxed": 2.72}, "(+1/0)": {"r²SCAN": 0.61, "HSE06": 0.4, "DD-PBE0": -0.03, "HISS": 0.06, "HSE06, relaxed": 0.34}}, "correlation_energy_U_there,_the_second_electron's_level_less_the_first's_eV": {"r²SCAN": -2.22, "HSE06": -2.36, "DD-PBE0": -2.37, "HISS": -2.34, "HSE06, relaxed": -2.38}, "notes": ["At charge +1, in r²SCAN, the highest filled level lies over the conduction edge or within 0.6 eV of it, so in a larger cell the band may take its electrons."], "note_on_the_runs": "A run of rough relaxations has up to four, with the time of all and the steps of the longest.", "run_times": ["rough r²SCAN relaxations of a search, in our DFT code, 37 runs (144 to 145 atoms): 64 to 1,746 s each on 4 vCPUs (AMD EPYC, AMD EPYC 9755, Intel Xeon).", "relaxations with a learned potential, and not DFT, 2 runs (144 atoms): 6 to 8 s each on one shared H100.", "r²SCAN relaxation and single point, in our DFT code, 5 runs (144 to 145 atoms): 130 to 418 s each on 8 vCPUs (AMD EPYC, AMD EPYC 9755, Intel Xeon).", "single points in HSE06, DD-PBE0, HISS, with the search for lower states, in our DFT code, 5 runs (144 to 145 atoms): 34 to 91 s each on one H100.", "HSE06 relaxation and single point, in our DFT code, 5 runs (144 to 145 atoms): 19 to 43 s each on one H100.", "the molecule O₂ in each method, in our DFT code (2 atoms): 42 s on one H200.", "r²SCAN force constants by finite differences, in our DFT code (145 atoms): 223 s on 8 vCPUs (AMD EPYC 9755).", "single points in r²SCAN, HSE06, DD-PBE0, HISS, with the search for lower states, in our DFT code (145 atoms): 94 s on one H100.", "single points in HSE06, with the search for lower states, in our DFT code (145 atoms): 35 s on one H100."]}